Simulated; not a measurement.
{"formula": "Mg2TiCo5B2", "space_group": "P4/mbm", "property": "plasma frequency and Fermi velocity", "method": {"name": "r²SCAN", "program": "The DFT code and BoltzTraP2 26.3.1", "known_error": "In our tests on 28 metals, its plasma frequencies missed the measured ones by 13% in the median and were mostly too high, most of all in the magnets Fe and FeSn, at 1.7 and 2.6 times the measured."}, "notes": ["BoltzTraP2 interpolated the bands from 651 irreducible k-points. The sums over the Fermi surface are at 300 K, without spin–orbit coupling. The plasma frequency is Drude's, unscreened. All electrons are taken to have one mean free path λ, which isn't calculated. Correlations that make electrons heavier are left out.", "The remaining notes are on the crystal's structure and ground state.", "r²SCAN puts the magnetic metals Cr, Fe and Co too low in energy beside many of their compounds, so one that has been made can seem unstable, most of all where that element is among its competing phases."], "values": {"plasma_frequency_eV": 3.1, "rms_fermi_velocity_1e5_m_per_s": 3.64, "resistivity_times_mean_free_path_1e-16_ohm_m2": 20.1, "lowest_plasma_frequency_eV": 2.49, "highest_plasma_frequency_eV": 4.05, "resistivity_times_mean_free_path_along_best_axis_1e-16_ohm_m2": 12.6, "resistivity_times_mean_free_path_along_worst_axis_1e-16_ohm_m2": 28.6}, "structure": {"cell": {"a": 8.784, "c": 2.799}, "sites": [["Mg", "4g", 0.1774, 0.6774, 0], ["Ti", "2a", 0, 0, 0], ["Co", "2c", 0, 0.5, 0.5], ["Co", "8j", 0.0685, 0.2224, 0.5], ["B", "4g", 0.3792, 0.8792, 0]], "relaxed_in": "r²SCAN", "starting_structure": "a calculated one from the Alexandria database"}, "ground_state": {"method": "r²SCAN", "program": "dft", "energy_above_hull_meV_per_atom": 158, "magnetic_order": "none"}, "notes_on_the_results": {"notes": ["The plasma frequency is 2.49 eV in the ab plane and 4.05 along c, with a root mean square of 3.10. On their own k-mesh, these sums have 0.30 states per eV and atom at the Fermi level.", "The resistivity times λ is 28.6 × 10⁻¹⁶ Ω m² in the ab plane and 12.6 along c, with a harmonic mean of 20.1."]}, "run_times": {"this_property": ["r²SCAN single point with band energies, 7 runs (20 atoms, 224 k-points): from 22 s (bands at 112 k-points) to 77 s (bands at 651 k-points) on 16 vCPUs (Intel Xeon), summing to 5.4 min.", "BoltzTraP2, band interpolation and Boltzmann transport, 4 runs (20 atoms): from 3 s (15 bands, 54 irreducible k-points) to 7 s (16 bands, 651 irreducible k-points) on 4 vCPUs (AMD EPYC), summing to 19 s.", "Together these used 88 vCPU-minutes."]}}